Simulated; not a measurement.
{"fragment": "Al", "formula": "Al", "covered_by": "AlCl*, 10 in the cell, or 9.9 a nm²", "face": "Rh(111)", "about": "Part of a network of reactions for the thermal atomic layer deposition of Rh on itself. The slab was cut from the crystal at rev-vdW-DF2's lattice (a = 3.811 Å), and is 6.6 Å thick, with its lowest 50% of atoms held. In rev-vdW-DF2's tests of this slab with Cl, CO and an adatom, a finer k-mesh than the energies' moved an energy of adsorption by up to 0.01 eV (0.6%), a wider cell (where the site was the same) by 0.04 eV (2.1%), and more held layers by 0.06 eV (3.0%), where the percentages are of those energies' mean size. The clean slab has no moment in rev-vdW-DF2, but r²SCAN+rVV10 has a magnetic state that is 3 meV an atom lower, which isn't used.", "method": "Plane-wave PAW DFT in our DFT code. rev-vdW-DF2 made the structures and vibrations, from starts that learned potentials proposed, and r²SCAN+rVV10, optB88-vdW and RPBE are single points on those structures. optB88-vdW is close kin to rev-vdW-DF2, so their agreement shows little. RPBE has no dispersion, so it binds large fragments too weakly, to the slab and to each other. A star marks what is adsorbed. Energies are electronic, with no zero-point energy unless they say so. PET-MAD ran with D3 dispersion. The slab is Rh64, with its lowest 32 atoms held, in a cell of 1.01 nm² by 25 Å, with a dipole correction. Its k-mesh is 2×2 shifted for structures and 3×3 shifted for energies, which are extrapolated from a Gaussian smearing of 0.2 eV. Each energy had a search for lower electronic states. rev-vdW-DF2's also tested for a magnet, and the other methods have spin only where it found one. In a bond or a structure the slab's atoms are marked (s) and the layer's (l), and z is from the slab's highest atom under the layer alone. Atoms count as bonded within 1.22 times the sum of their covalent radii plus 0.1 Å, and hollows of different stacking aren't told apart. Wavenumbers are with the slab held still, so by the reduced mass the stretch of a bond to one of its atoms is too low, by up to about half where that atom is much the lighter. The layer is held still too, so the stretch of a heavy atom's bond to one of its light atoms can be several times too low. The layer's copies are spectators, and whatever the equation names is added to them. Every structure has that same count, which stay whole on the slab but are arranged anew, and its energy is taken against the layer alone, as its own search arranged it, which needn't be the lowest way. What is added can squeeze the spectators into the rest of a small cell, which can cost more than on a wide face at this coverage. Only a metal atom that is added, bare or in a complex, may bond to spectators, and not if one of its ligands is their like. Any other bond to one counts as another species, and so as another step. Whether such a layer would form, or last at a process's temperature, isn't tested here.", "the_layer_alone_in_rev-vdW-DF2": {"copies_by_their_bonds": {"Al to 3 Rh": 9, "Al to 4 Rh": 1}, "contacts_of_bonding_length_between_copies": {"Al–Al": 13, "Al–Cl": 10}}, "known_errors": ["Against 9 binding energies of H, O and small molecules on Ru, Rh and Ir, derived from measurements, the mean absolute error was 0.33 eV (29% of the mean size) in rev-vdW-DF2, 0.49 (43%) in r²SCAN+rVV10, 0.33 (29%) in optB88-vdW and 0.29 (25%) in RPBE. In rev-vdW-DF2, all of them were too strong. RPBE's error is mostly that of NH₃ and two alkanes, which it binds too weakly or not at all. In rev-vdW-DF2, 7 differences between them of over 0.2 eV (0.61 on average) were 25% off, and 100% had the right sign. So rev-vdW-DF2 missed our pass mark (0.2 eV and 25%, with differences under 50% off and 85% right in sign). Trends between faces are barely tested. No measured case had a halogen, a precursor or a large ligand, or was on Mo or a compound.", "That check is of clean faces. Among spectators only two values were checked, water's binding among O on Ru and CO's barrier to burning among O on Rh (with 0.44 of a layer, against the measured 0.5), and the mean absolute error was 0.18 eV (20% of the mean size) in rev-vdW-DF2, 0.33 (37%) in r²SCAN+rVV10, 0.18 (21%) in optB88-vdW and 0.27 (30%) in RPBE. These are too few for a pass.", "A lower arrangement may exist. A fragment that is no step's reactant has seldom had such a start.", "Of 161 random states and tops on covered faces, a search twice as long from another seed found one lower by over 0.1 eV for 29 (18%), by 1.12 eV at most, and only a higher one for 25. It found one for 1 of the 2 that had none.", "In 14 random cases with no spin in the narrower cells, VASP's r²SCAN+rVV10 gave the saddles' heights over their two ends within 0.008 eV of this program's on average (1.0% of their mean size), and 0.04 eV at worst."], "search": "The learned potential PET-MAD relaxed 72 starts, and then 48 changes to the lowest. Some were set aside, as a spectator broke up (20 starts); one of the slab's atoms left its site (1 start). Another learned potential relaxed the lowest again. DFT relaxed 5 of the proposed structures.", "reaction": "Al(solid) → Al*", "its_energy_eV": {"covered": {"rev-vdW-DF2": -0.65, "r²SCAN+rVV10": -0.75, "optB88-vdW": -0.56, "RPBE": -0.42, "range": "0.33 eV, 55% of their mean size (0.19 eV without RPBE)", "signs": "agree"}, "clean": {"rev-vdW-DF2": -1.11, "r²SCAN+rVV10": -1.08, "optB88-vdW": -1.18, "RPBE": -0.75}}, "rise_from_the_clean_face_eV": {"rev-vdW-DF2": 0.46, "r²SCAN+rVV10": 0.32, "optB88-vdW": 0.62, "RPBE": 0.33, "range": "0.30 eV, 69% of their mean size (0.30 eV without RPBE)", "signs": "agree"}, "in_rev-vdW-DF2": {"bonded": "Al to 3 Rh; Al to a spectator's Cl (×2); Al to a spectator's Al (×3)", "bonded_on_the_clean_face": "Al to 3 Rh", "bonds_to_the_slab_Å": {"Al1–Rh(s)": [2.43, 2.44, 2.51]}, "bader_charge_e": 1.94, "work_function_eV": {"the_layer_alone": 5.01, "with_it": 4.83}, "wavenumbers_cm-1": "175 298 370", "to_the_nearest_spectators_Å": ["Al1–Cl(l) 2.32", "Al1–Al(l) 2.76", "Al1–Al(l) 2.79", "Al1–Cl(l) 2.49", "Al1–Al(l) 3.15"], "structure_Å": "Al1 0.00 0.00 1.63; Rh(s) -1.61 -1.00 -0.01; Rh(s) 1.06 -0.99 -0.33; Rh(s) -0.29 1.36 -0.36; Cl(l) 1.09 -0.89 3.48; Al(l) -1.50 2.31 1.52; Al(l) 2.43 -1.39 1.66; Cl(l) -0.77 1.54 3.44; Al(l) -3.14 -0.23 1.68"}, "run_times": ["a search for a fragment's layers with the learned potential PET-MAD (96 atoms): 2,758 s on 16 vCPUs (AMD EPYC).", "anneals by molecular dynamics, and relaxations with a learned potential, and not DFT (84 atoms): 102 s on one shared H100.", "relaxations with a learned potential, and not DFT, 2 runs (84 to 85 atoms): 2 s each on one shared H100.", "rev-vdW-DF2 relaxation of a slab in our DFT code, 10 runs (84 to 85 atoms): 61 to 464 s each on 16 vCPUs (AMD EPYC, Intel Xeon).", "rev-vdW-DF2 single point on a slab in our DFT code, with a search for lower electronic states, 3 runs (84 to 85 atoms): 100 to 402 s each on 16 vCPUs (AMD EPYC, Intel Xeon).", "a search for a fragment's poses with the learned potential PET-MAD (65 atoms): 44 s on 16 vCPUs (AMD EPYC).", "a search for a fragment's poses among spectators with the learned potential PET-MAD (85 atoms): 532 s on 16 vCPUs (AMD EPYC).", "r²SCAN+rVV10 single point on a slab in our DFT code, with a search for lower electronic states, 2 runs (84 to 85 atoms): 149 to 175 s each on 16 vCPUs (AMD EPYC).", "optB88-vdW single point on a slab in our DFT code, with a search for lower electronic states, 2 runs (84 to 85 atoms): 48 to 63 s each on 16 vCPUs (AMD EPYC).", "RPBE single point on a slab in our DFT code, with a search for lower electronic states, 2 runs (84 to 85 atoms): 39 to 60 s each on 16 vCPUs (AMD EPYC).", "rev-vdW-DF2 force constants of an adsorbate by finite differences in our DFT code (85 atoms): 141 s on 16 vCPUs (AMD EPYC)."]}